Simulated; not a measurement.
{"formula": "Zr", "space_group": "P6_3/mmc", "property": "dilute substitutional solute", "of": {"solute": "Ru"}, "method": {"name": "r²SCAN supercell, relaxed in a fixed cell and corrected for its strain", "program": "dft", "known_error": "In pure non-magnetic metals, plain r²SCAN missed 22 measured heats of solution by 0.13 eV on average and up to 0.5, 32 changes of volume by 0.6 Å³ and up to 3.8, with transition metals' the worst, and 18 bindings with a vacancy by 0.07 eV and up to 0.2, and all three heats at saturation were 0.3 to 0.7 eV too high."}, "notes": ["One atom of Ru took the place of one of Zr in a supercell of 48 atoms that repeats every 10.3 Å, and the atoms were relaxed in the fixed cell.", "No site between the atoms was calculated. Each relaxation kept its starting symmetry, so a lower form with less would have been missed. Zero-point motion and the entropy of vibrations are left out."], "structure": {"cell": {"a": 3.246, "c": 5.153}, "sites": [["Zr", "2c", "1/3", "2/3", 0.25]], "relaxed_in": "r²SCAN", "starting_structure": "a measured one from the Crystallography Open Database"}, "values": {"replaces": "Zr", "heat_of_solution_from_its_element_eV": 0.57, "heat_of_solution_at_saturation_eV": 2.01, "change_of_volume_Å3_per_solute_atom": -14.5, "strongest_binding_with_a_neighbouring_vacancy_eV": 0.66}, "ground_state": {"method": "r²SCAN", "program": "dft", "energy_above_hull_meV_per_atom": 12, "magnetic_order": "none"}, "notes_on_the_results": {"notes": ["Its heat of solution is 0.57 eV, counted from hcp Ru (space group P6_3/mmc). At saturation the heat is 2.01 eV, with a chemical potential, counted from the element at 0 K, of −1.44 eV for Ru, in equilibrium with solid ZrRu from the Materials Project. The higher that is, the less dissolves.", "Relaxing moves the nearest atoms: 12 Zr by 0.02 to 0.15 Å inwards. By the cell's stress and the host's bulk modulus, each atom of Ru would shrink the crystal by 14.5 Å³, or 62% of a mean atom's volume. For the fixed cell's strain, 0.04 eV has been taken off its energy there. For so large a misfit, larger cells changed the heats by up to 0.2 eV in our tests. The Ru has next to no moment.", "Its binding energy with a vacancy of Zr at 3.25 Å is 0.66 eV, so they attract. There the Ru moves 0.01 Å towards the empty site. With other neighbours it is 0.64 eV for Zr at 3.19 Å. Each is counted from the solute and the vacancy in cells of their own, with every cell corrected for its strain.", "The remaining notes are on the crystal's structure and ground state.", "r²SCAN puts another form of this element lower, and its energy above the hull is measured from that."]}, "run_times": {"this_property": ["Choice of a supercell: 3 s on 16 vCPUs (AMD EPYC).", "r²SCAN single point, 3 runs (2 atoms, 3,600 k-points): 5 to 8 s each on 4 vCPUs (AMD EPYC), summing to 20 s.", "r²SCAN single point, 10 runs: from 75 s (48 atoms, 3×3×3 k-mesh, spin-polarised) to 4.3 min (47 atoms, 3×3×3 k-mesh, spin-polarised) on 16 vCPUs (AMD EPYC), summing to 25 min.", "r²SCAN relaxation in a fixed cell, 8 runs (3×3×3 k-mesh): from 32 s (48 atoms, 4 steps) to 4.3 min (47 atoms, 14 steps) on 16 vCPUs (AMD EPYC), summing to 12 min.", "Together these used 9.9 vCPU-hours.", "Its runs, timed or not, include those on the perfect crystal, but not any shared ones behind its elements' energies and its competing phases."]}}